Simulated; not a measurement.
{"formula": "SrBe2MnF8", "space_group": "C2/m", "property": "effective masses", "method": {"name": "r²SCAN+U without spin–orbit coupling or phonons, as the bare bands' conductivity masses, averaged over each edge's carriers at 300 K", "program": "The DFT code and BoltzTraP2 26.3.1"}, "notes": ["A carrier's mass is the harmonic mean over directions.", "The distance to the next band is the least at one k-point, among the states within 0.1 eV of the edge.", "A density-of-states mass is that of one band with both spins which would hold as many carriers.", "The moments are held in their order, which a real crystal may have lost at 300 K. Another order, even of nearly the same energy, can halve or double a heavy mass.", "Values are capped at 50 mₑ. A heavier mass is only rough, and the interpolation's noise can make it far too light.", "These masses can depend strongly on the U, and with the same U two codes differed by a quarter in one of our tests. Real carriers in such a crystal may hop as small polarons, which are left out.", "Coordinates of k are in the reciprocal axes of the conventional cell.", "The remaining notes are on the crystal's structure and ground state.", "In our tests on five chlorides and bromides, the gap in r²SCAN with a U was up to 1.5 eV too narrow. We have tested no fluoride, whose gap may be several eV too narrow.", "r²SCAN+U can choose the wrong magnetic order, or give one to a crystal that really has none."], "caution": "Some of these results are doubtful; see the notes after them.", "values": {"electron_mass_mₑ": 0.61, "electron_masses_by_direction_mₑ": {"at 15° from [101]": 0.59, "along b": 0.6, "at 18° from [10−1]": 0.63}, "electron_density_of_states_mass_mₑ": 0.38, "effective_density_of_conduction_states_at_300_K_per_cm3": 5.9e+18, "conduction_bottom_at": "Γ", "distance_to_the_next_conduction_band_of_its_spin_eV": 2.13, "distance_to_the_conduction_bottom_of_the_other_spin_eV": 0.23, "hole_mass_mₑ": 37, "hole_masses_by_direction_mₑ": {"along b": 14, "at 2° from the normal to the bc plane": "over 50", "at 2° from c": "over 50"}, "hole_density_of_states_mass_mₑ": 17, "effective_density_of_valence_states_at_300_K_per_cm3": 1.7e+21, "valence_top_at": "zone-boundary point k = (0.5, 0.5, −0.5)", "distance_to_the_next_valence_band_of_its_spin_eV": 0.39, "distance_to_the_valence_top_of_the_other_spin_eV": 2.59}, "structure": {"cell": {"a": 7.869, "b": 5.317, "c": 7.508, "beta": 93.35}, "sites": [["Sr", "2a", 0, 0, 0], ["Be", "4i", 0.3779, 0, 0.7302], ["Mn", "2c", 0, 0, 0.5], ["F", "4i", 0.2558, 0, 0.5658], ["F", "4i", 0.3, 0, 0.9153], ["F", "8j", 0.0114, 0.2566, 0.276]], "relaxed_in": "r²SCAN+U (U = 1.7 eV on Mn)", "starting_structure": "a calculated one from the Alexandria database"}, "ground_state": {"method": "r²SCAN+U", "program": "dft", "energy_above_hull_meV_per_atom": 38, "magnetic_order": "ferromagnetic", "kind_of_order_is_decided_in_this_method": false}, "notes_on_the_results": {"notes": ["Holes, whose edge lies at the zone-boundary point k = (0.5, 0.5, −0.5): 14.4 mₑ along b, 99 at 2° from the normal to the bc plane and 620 at 2° from c, with a harmonic mean of 36.9. Their density-of-states mass, that of one band with both spins which would hold as many carriers as all their valleys do, is 16.7 mₑ. At the edge's own wavevector, the next band of its spin lies 0.61 eV lower. Among the states within 0.1 eV of the edge, that vertical distance falls to about 0.39 eV. The other spin's edge lies about 2.59 eV lower.", "The remaining notes are on the crystal's structure and ground state.", "The magnetic order is undecided, since the lowest states are too close to rank with confidence.", "The gap depends on the order: in r²SCAN+U and on the same k-points, another state, with opposed spins and no net moment, has a gap that is 0.15 eV wider."], "on_the_method": {"known_error": "We have no test on magnets or on bands as narrow as its holes', whose masses depend strongly on the functional and the U, and whose real carriers often hop as small polarons."}}, "run_times": {"this_property": ["r²SCAN+U single point with band energies, 5 runs (12 atoms, 256 k-points, spin-polarised): from 11 s (bands at 154 k-points) to 26 s (bands at 108 k-points) on 16 vCPUs, summing to 1.8 min.", "BoltzTraP2, band interpolation and Boltzmann transport (12 atoms, 4 bands, 327 irreducible k-points): 5 s on 4 vCPUs (Intel Xeon).", "Together these used 28 vCPU-minutes."]}}